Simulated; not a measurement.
{"formula": "TiMn2Pt3", "space_group": "Cmmm", "property": "magnetocrystalline anisotropy and orbital moments", "method": {"name": "r²SCAN with spin–orbit coupling, in the projected form, by second variation, summed by tetrahedra", "program": "dft", "known_error": "On 20 ferromagnetic metals in our tests, given their measured structures and orders, it had the measured easy direction for 16 and the anisotropy constant within a factor of two for 10, but another order can reverse its sign. r²SCAN has no unique form for spins that can tilt. On 60 random magnets with small cells, in the DFT code but with smearing, older PAW data and coarser k-meshes, the spin–orbit part in its multicollinear form, which we trust less, differed from the projected form's by a median of 21%, and had the other sign for 6. In the projected form, second variation came within 10% of self-consistent runs for 56 of the 58 of those that had both."}, "notes": ["With so heavy an element, second variation can be a third off a self-consistent result.", "The anisotropy is for 0 K, and includes the dipolar energy. We haven't tested the orbital moments against measurements.", "The remaining notes are on the crystal's structure and ground state.", "A non-collinear magnetic order, of which none was calculated, may be lower.", "r²SCAN can give a metal moments that are too large, or that the real one lacks, and can choose the wrong order.", "r²SCAN's large moments on Mn made several metals' volumes over 5% too large in our tests."], "values": {"anisotropy_constant_MJ_per_m3": 7.21, "anisotropy_energy_meV_per_magnetic_atom": 2.0, "easy_axis": "b", "hard_axis": "a", "direction_is_clear_of_the_k_point_error": true, "spin_magnetisation_T": 0.17, "orbital_moments_μB": {"spins along b": {"Ti": 0.016, "Mn1": 0.022, "Mn2": 0.02, "Mn3": 0.018, "Pt2": -0.008}, "spins along c": {"Ti": -0.002, "Mn1": 0.031, "Mn2": 0.02, "Mn3": 0.021, "Pt2": 0.001}}}, "structure": {"cell": {"a": 4.01, "b": 12.055, "c": 7.424}, "sites": [["Ti", "4i", 0, 0.3346, 0], ["Mn", "2a", 0, 0, 0], ["Mn", "2d", 0, 0, 0.5], ["Mn", "4j", 0, 0.3356, 0.5], ["Pt", "4l", 0, 0.5, 0.2498], ["Pt", "8n", 0, 0.166, 0.2496]], "relaxed_in": "r²SCAN", "starting_structure": "a calculated one from the Alexandria database"}, "ground_state": {"method": "r²SCAN", "program": "dft", "energy_above_hull_meV_per_atom": 20, "magnetic_order": "ferrimagnetic"}, "notes_on_the_results": {"notes": ["In the calculated order, spins are opposed in all of the Mn2–Mn3 pairs at 2.82 Å and in none of the Mn3–Mn3 pairs at 2.88 Å. An element's sites are numbered as they come in the structure. The real crystal's pattern can be another.", "Spin–orbit coupling is added to the collinear state by second variation. In r²SCAN the spin moments within atomic spheres are Ti 0.75, Mn1 −3.81, Mn2 −3.98, Mn3 4.13, Pt2 0.04 μB. The magnetic atoms are taken to be those of Mn1, Mn2 and Mn3.", "The easiest direction is b. Spins along c cost 2.02 meV per magnetic atom more, and along a, the hardest, 2.44. The barrier between the first two is K = 7.21 MJ/m³, to within about 0.20 from the k-points and how they are summed.", "In meV per magnetic atom, the energy along c less that along b is made of +2.03 from spin–orbit coupling in second variation with smearing, +0.06 from removing the smearing and −0.07 from the dipolar fields between the atoms (without a sample's shape). Half the change in each element's spin–orbit energy is Ti −0.04, Mn +0.09, Pt +1.73. That splits what two elements cause together equally between them, and would add up to the first part if second order were exact.", "Orbital moments are means over a site's atoms, projected on orthogonalised (Löwdin) atomic orbitals, in second variation, and positive where parallel to the atom's spin.", "The anisotropy field 2|K|/M would be 108.7 T and the hardness 18.05, but no field, magnetic hardness or energy product is given as a value where μ₀M is under 0.2 T.", "The dipolar part is summed over the spin density of the run without spin–orbit coupling. It leaves out each atom's field on itself, taking an atom to be all the points that lie nearest to it.", "In its projected form, r²SCAN sees the spin density only along the direction that is being tested, so a tilt of the spins away from that direction has no exchange field.", "The finest k-mesh has 2,160 points. The directions' energies are summed on it by tetrahedra, which have no smearing but converge more slowly with the k-mesh. The density, the spin and orbital moments and the elements' shares have a Gaussian smearing of 0.1 eV. The PAW data and the cutoff, of 627 eV, are the defaults of the DFT code."]}, "run_times": {"this_property": ["r²SCAN single point (12 atoms, 270 k-points, spin-polarised): 70 s on 8 vCPUs (Intel Xeon).", "NumPy and SciPy, dipolar sum over the spin density: 10 s on 8 vCPUs (Intel Xeon).", "r²SCAN single point with force-theorem magnetic anisotropy, continued from the converged state (12 atoms, 270 k-points, 2,160-point k-mesh for the non-self-consistent bands, spin-polarised): 11 min on 8 vCPUs (Intel Xeon).", "Together these used 1.7 vCPU-hours."]}}